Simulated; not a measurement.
{"formula": "NaSn2(PO4)3", "space_group": "R-3", "property": "infrared spectrum", "method": {"name": "r²SCAN, from the harmonic vibrations at Γ and the Born charges", "program": "dft", "known_error": "In our tests of r²SCAN on 200 measured infrared and Raman lines of 41 crystals, half of the frequencies were within 1.6% and nine in ten within 7%, soft ones worst, but no intensity was compared with a measurement."}, "notes": ["By symmetry, the optical modes are 17Ag + 17Eg, seen in Raman spectra alone; and 18Au + 18Eu, seen in infrared spectra alone.", "Only a few kinds of bond are examined in naming a mode's motion, so it may also stretch others.", "The lines are at their harmonic, transverse frequencies. Stability away from Γ wasn't calculated. Intensities are areas, averaged over directions and for a mole of the formula as it's written. A relative one has the largest as 100, and is null where symmetry forbids the line. Brackets give the direction of the field that is absorbed. Only the main shares of the kinetic energy are given.", "The values leave out spin–orbit coupling.", "The remaining notes are on the crystal's structure and ground state.", "The gap in r²SCAN is typically 20 to 30% too narrow, by our tests."], "caution": "Some of these results are doubtful; see the notes after them.", "structure": {"cell": {"a": 8.577, "c": 22.447}, "sites": [["Na", "3a", 0, 0, 0], ["Na", "3b", 0, 0, 0.5], ["Sn", "6c", 0, 0, 0.1451], ["Sn", "6c", 0, 0, 0.3531], ["P", "18f", 0.0011, 0.2928, 0.7498], ["O", "18f", 0.0037, 0.8032, 0.1925], ["O", "18f", 0.0131, 0.1872, 0.0862], ["O", "18f", 0.0488, 0.2179, 0.6953], ["O", "18f", 0.0569, 0.2049, 0.4113]], "relaxed_in": "r²SCAN", "starting_structure": "a calculated one from the Materials Project"}, "values": {"infrared_active_lines": 36, "strongest_line_cm-1": 1072, "its_intensity_km_per_mol": 3365, "total_intensity_km_per_mol": 13959, "highest_polar_longitudinal_frequency_cm-1": 1262, "lines": [{"frequency_cm-1": 45, "symmetry": "Eg", "relative_intensity": null, "raman_active": true, "kinetic_energy": "O 83%", "motion": "turns PO₄ groups"}, {"frequency_cm-1": 83, "symmetry": "Eu (⊥ c)", "relative_intensity": 0, "raman_active": false, "kinetic_energy": "O 49%, Na 40%"}, {"frequency_cm-1": 90, "symmetry": "Ag", "relative_intensity": null, "raman_active": true, "kinetic_energy": "O 78%, Sn 21%", "motion": "turns PO₄ groups"}, {"frequency_cm-1": 95, "symmetry": "Eu (⊥ c)", "relative_intensity": 0, "raman_active": false, "kinetic_energy": "Na 77%, O 17%"}, {"frequency_cm-1": 103, "symmetry": "Eu (⊥ c)", "relative_intensity": 0, "raman_active": false, "kinetic_energy": "Na 70%, O 22%"}, {"frequency_cm-1": 112, "symmetry": "Au (∥ c)", "relative_intensity": 0, "raman_active": false, "kinetic_energy": "O 68%, Sn 21%", "motion": "turns PO₄ groups"}, {"frequency_cm-1": 122, "symmetry": "Eg", "relative_intensity": null, "raman_active": true, "kinetic_energy": "O 46%, Sn 37%, P 17%"}, {"frequency_cm-1": 136, "symmetry": "Ag", "relative_intensity": null, "raman_active": true, "kinetic_energy": "O 63%, Sn 33%", "motion": "turns PO₄ groups"}, {"frequency_cm-1": 136, "symmetry": "Eg", "relative_intensity": null, "raman_active": true, "kinetic_energy": "O 69%, Sn 20%"}, {"frequency_cm-1": 156, "symmetry": "Eu (⊥ c)", "relative_intensity": 3, "raman_active": false, "kinetic_energy": "Sn 42%, O 41%"}, {"frequency_cm-1": 156, "symmetry": "Ag", "relative_intensity": null, "raman_active": true, "kinetic_energy": "O 58%, Sn 27%, P 15%"}, {"frequency_cm-1": 164, "symmetry": "Eg", "relative_intensity": null, "raman_active": true, "kinetic_energy": "Sn 47%, O 41%"}, {"frequency_cm-1": 168, "symmetry": "Au (∥ c)", "relative_intensity": 3, "raman_active": false, "kinetic_energy": "O 65%, P 23%", "motion": "shifts PO₄ groups"}, {"frequency_cm-1": 175, "symmetry": "Au (∥ c)", "relative_intensity": 0, "raman_active": false, "kinetic_energy": "O 93%", "motion": "turns PO₄ groups"}, {"frequency_cm-1": 178, "symmetry": "Ag", "relative_intensity": null, "raman_active": true, "kinetic_energy": "O 51%, Sn 31%, P 18%"}, {"frequency_cm-1": 186, "symmetry": "Au (∥ c)", "relative_intensity": 4, "raman_active": false, "kinetic_energy": "Na 74%, O 23%"}, {"frequency_cm-1": 194, "symmetry": "Au (∥ c)", "relative_intensity": 4, "raman_active": false, "kinetic_energy": "O 67%, Na 21%"}, {"frequency_cm-1": 195, "symmetry": "Eu (⊥ c)", "relative_intensity": 6, "raman_active": false, "kinetic_energy": "O 83%", "motion": "turns PO₄ groups"}, {"frequency_cm-1": 207, "symmetry": "Eg", "relative_intensity": null, "raman_active": true, "kinetic_energy": "O 81%"}, {"frequency_cm-1": 210, "symmetry": "Ag", "relative_intensity": null, "raman_active": true, "kinetic_energy": "O 62%, Sn 29%"}, {"frequency_cm-1": 221, "symmetry": "Au (∥ c)", "relative_intensity": 0, "raman_active": false, "kinetic_energy": "Na 61%, O 24%"}, {"frequency_cm-1": 222, "symmetry": "Eu (⊥ c)", "relative_intensity": 8, "raman_active": false, "kinetic_energy": "O 73%, Sn 24%"}, {"frequency_cm-1": 236, "symmetry": "Eu (⊥ c)", "relative_intensity": 6, "raman_active": false, "kinetic_energy": "O 68%, Sn 23%"}, {"frequency_cm-1": 237, "symmetry": "Ag", "relative_intensity": null, "raman_active": true, "kinetic_energy": "O 70%, Sn 19%"}, {"frequency_cm-1": 258, "symmetry": "Au (∥ c)", "relative_intensity": 0, "raman_active": false, "kinetic_energy": "O 40%, Sn 34%, Na 22%"}, {"frequency_cm-1": 269, "symmetry": "Eg", "relative_intensity": null, "raman_active": true, "kinetic_energy": "O 70%, Sn 28%"}, {"frequency_cm-1": 294, "symmetry": "Au (∥ c)", "relative_intensity": 0, "raman_active": false, "kinetic_energy": "O 59%, Sn 22%, P 15%", "motion": "shifts PO₄ groups"}, {"frequency_cm-1": 297, "symmetry": "Eg", "relative_intensity": null, "raman_active": true, "kinetic_energy": "O 70%, Sn 16%"}, {"frequency_cm-1": 304, "symmetry": "Eu (⊥ c)", "relative_intensity": 2, "raman_active": false, "kinetic_energy": "O 78%"}, {"frequency_cm-1": 314, "symmetry": "Ag", "relative_intensity": null, "raman_active": true, "kinetic_energy": "O 72%, Sn 22%"}, {"frequency_cm-1": 335, "symmetry": "Eu (⊥ c)", "relative_intensity": 22, "raman_active": false, "kinetic_energy": "O 71%, Sn 22%"}, {"frequency_cm-1": 361, "symmetry": "Ag", "relative_intensity": null, "raman_active": true, "kinetic_energy": "O 80%, P 19%", "motion": "shifts PO₄ groups"}, {"frequency_cm-1": 367, "symmetry": "Eg", "relative_intensity": null, "raman_active": true, "kinetic_energy": "O 75%, Sn 16%"}, {"frequency_cm-1": 368, "symmetry": "Au (∥ c)", "relative_intensity": 13, "raman_active": false, "kinetic_energy": "O 74%, Sn 21%"}, {"frequency_cm-1": 389, "symmetry": "Eu (⊥ c)", "relative_intensity": 9, "raman_active": false, "kinetic_energy": "O 93%", "motion": "bends PO₄ groups"}, {"frequency_cm-1": 409, "symmetry": "Eg", "relative_intensity": null, "raman_active": true, "kinetic_energy": "O 92%", "motion": "bends PO₄ groups"}, {"frequency_cm-1": 427, "symmetry": "Ag", "relative_intensity": null, "raman_active": true, "kinetic_energy": "O 94%", "motion": "bends PO₄ groups"}, {"frequency_cm-1": 429, "symmetry": "Au (∥ c)", "relative_intensity": 2, "raman_active": false, "kinetic_energy": "O 93%", "motion": "bends PO₄ groups"}, {"frequency_cm-1": 431, "symmetry": "Eu (⊥ c)", "relative_intensity": 0, "raman_active": false, "kinetic_energy": "O 98%", "motion": "bends PO₄ groups"}, {"frequency_cm-1": 444, "symmetry": "Ag", "relative_intensity": null, "raman_active": true, "kinetic_energy": "O 95%", "motion": "bends PO₄ groups"}, {"frequency_cm-1": 446, "symmetry": "Eg", "relative_intensity": null, "raman_active": true, "kinetic_energy": "O 97%", "motion": "bends PO₄ groups"}, {"frequency_cm-1": 451, "symmetry": "Au (∥ c)", "relative_intensity": 0, "raman_active": false, "kinetic_energy": "O 89%", "motion": "bends PO₄ groups"}, {"frequency_cm-1": 532, "symmetry": "Eu (⊥ c)", "relative_intensity": 2, "raman_active": false, "kinetic_energy": "O 61%, P 38%", "motion": "bends PO₄ groups"}, {"frequency_cm-1": 543, "symmetry": "Eg", "relative_intensity": null, "raman_active": true, "kinetic_energy": "O 63%, P 36%", "motion": "bends PO₄ groups"}, {"frequency_cm-1": 548, "symmetry": "Au (∥ c)", "relative_intensity": 0, "raman_active": false, "kinetic_energy": "O 51%, P 43%", "motion": "bends PO₄ groups"}, {"frequency_cm-1": 550, "symmetry": "Ag", "relative_intensity": null, "raman_active": true, "kinetic_energy": "O 60%, P 40%", "motion": "bends PO₄ groups"}, {"frequency_cm-1": 564, "symmetry": "Eu (⊥ c)", "relative_intensity": 4, "raman_active": false, "kinetic_energy": "O 58%, P 37%", "motion": "bends PO₄ groups"}, {"frequency_cm-1": 567, "symmetry": "Au (∥ c)", "relative_intensity": 0, "raman_active": false, "kinetic_energy": "O 60%, P 40%", "motion": "bends PO₄ groups"}, {"frequency_cm-1": 570, "symmetry": "Eg", "relative_intensity": null, "raman_active": true, "kinetic_energy": "O 61%, P 33%", "motion": "bends PO₄ groups"}, {"frequency_cm-1": 579, "symmetry": "Ag", "relative_intensity": null, "raman_active": true, "kinetic_energy": "O 57%, P 35%", "motion": "bends PO₄ groups"}, {"frequency_cm-1": 624, "symmetry": "Au (∥ c)", "relative_intensity": 11, "raman_active": false, "kinetic_energy": "O 63%, P 37%", "motion": "bends PO₄ groups"}, {"frequency_cm-1": 639, "symmetry": "Eg", "relative_intensity": null, "raman_active": true, "kinetic_energy": "O 64%, P 34%", "motion": "bends PO₄ groups"}, {"frequency_cm-1": 658, "symmetry": "Eu (⊥ c)", "relative_intensity": 2, "raman_active": false, "kinetic_energy": "O 64%, P 32%", "motion": "bends PO₄ groups"}, {"frequency_cm-1": 673, "symmetry": "Ag", "relative_intensity": null, "raman_active": true, "kinetic_energy": "O 66%, P 28%", "motion": "bends PO₄ groups"}, {"frequency_cm-1": 1010, "symmetry": "Eu (⊥ c)", "relative_intensity": 10, "raman_active": false, "kinetic_energy": "O 64%, P 36%", "motion": "stretches P–O antisymmetrically"}, {"frequency_cm-1": 1011, "symmetry": "Eg", "relative_intensity": null, "raman_active": true, "kinetic_energy": "O 64%, P 36%", "motion": "stretches P–O antisymmetrically"}, {"frequency_cm-1": 1034, "symmetry": "Eu (⊥ c)", "relative_intensity": 95, "raman_active": false, "kinetic_energy": "O 79%, P 21%", "motion": "stretches P–O"}, {"frequency_cm-1": 1038, "symmetry": "Eg", "relative_intensity": null, "raman_active": true, "kinetic_energy": "O 69%, P 31%", "motion": "stretches P–O antisymmetrically"}, {"frequency_cm-1": 1057, "symmetry": "Au (∥ c)", "relative_intensity": 30, "raman_active": false, "kinetic_energy": "O 85%", "motion": "stretches P–O"}, {"frequency_cm-1": 1063, "symmetry": "Eg", "relative_intensity": null, "raman_active": true, "kinetic_energy": "O 86%", "motion": "stretches P–O"}, {"frequency_cm-1": 1072, "symmetry": "Eu (⊥ c)", "relative_intensity": 100, "raman_active": false, "kinetic_energy": "O 78%, P 21%", "motion": "stretches P–O"}, {"frequency_cm-1": 1073, "symmetry": "Ag", "relative_intensity": null, "raman_active": true, "kinetic_energy": "O 85%, P 15%", "motion": "stretches P–O"}, {"frequency_cm-1": 1078, "symmetry": "Au (∥ c)", "relative_intensity": 44, "raman_active": false, "kinetic_energy": "O 78%, P 22%", "motion": "stretches P–O"}, {"frequency_cm-1": 1080, "symmetry": "Ag", "relative_intensity": null, "raman_active": true, "kinetic_energy": "O 79%, P 21%", "motion": "stretches P–O"}, {"frequency_cm-1": 1092, "symmetry": "Eg", "relative_intensity": null, "raman_active": true, "kinetic_energy": "O 69%, P 31%", "motion": "stretches P–O antisymmetrically"}, {"frequency_cm-1": 1100, "symmetry": "Eu (⊥ c)", "relative_intensity": 12, "raman_active": false, "kinetic_energy": "O 68%, P 32%", "motion": "stretches P–O antisymmetrically"}, {"frequency_cm-1": 1111, "symmetry": "Ag", "relative_intensity": null, "raman_active": true, "kinetic_energy": "O 65%, P 35%", "motion": "stretches P–O antisymmetrically"}, {"frequency_cm-1": 1198, "symmetry": "Au (∥ c)", "relative_intensity": 9, "raman_active": false, "kinetic_energy": "O 67%, P 33%", "motion": "stretches P–O antisymmetrically"}, {"frequency_cm-1": 1211, "symmetry": "Ag", "relative_intensity": null, "raman_active": true, "kinetic_energy": "O 66%, P 34%", "motion": "stretches P–O antisymmetrically"}, {"frequency_cm-1": 1217, "symmetry": "Au (∥ c)", "relative_intensity": 14, "raman_active": false, "kinetic_energy": "O 68%, P 32%", "motion": "stretches P–O antisymmetrically"}]}, "ground_state": {"method": "r²SCAN", "program": "dft", "energy_above_hull_meV_per_atom": 0, "magnetic_order": "none"}, "notes_on_the_results": {"notes": ["The second strongest line, at 1034 cm⁻¹, is 95% as strong as the strongest, so a small error could make them change places.", "The Born charges, as means over directions and each element's atoms, are 1.17 for Na, 4.40 for Sn, 3.74 for P and −1.77 for O. A line's dipole needn't follow from the mean Born charges, since their principal values run from −3.14 to −1.02 for O."]}, "run_times": {"this_property": ["r²SCAN DFPT Γ-point phonons, permittivity and Born charges with their ground state (36 atoms, 25 k-points, further k-points of its own for the field's response): 60 s on 16 vCPUs (AMD EPYC)."]}}